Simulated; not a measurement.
{"formula": "Nb2VIr", "space_group": "P4_2/mmc", "property": "optical response and colour of a metal", "method": {"name": "r²SCAN", "program": "dft", "known_error": "In our tests on 21 metals, its reflectance near 633 nm missed the measured one by 4 percentage points in the median, but by 19 to 28 in copper, TiN and AuAl₂, and in an earlier test by 38 in VN."}, "notes": ["The spectrum is that of independent particles, without local fields or spin–orbit coupling. The free electrons' damping isn't calculated, but taken as 0.1 eV. The transitions between bands are smeared by 0.1 eV, and their lifetimes, which would smooth peaks and dips, are left out.", "A reflectance is a flat surface's at normal incidence, and the colour is that of its mirror reflection in daylight. They and ε are means over polarisations. The film is free-standing and has that mean ε, and the sunlight is AM1.5G. The sphere is far smaller than the wavelength, and a value for a range is a mean over photon energy.", "These are the figures of the magnetic order that is given, and can change much with that order. The plasma energy and colour can be far off if the moments are false.", "The lowest plasmon is taken as the first energy at which ε₁ rises through zero with an ε₂ under 2, or under 5 if that zero is sharp. The strongest peak of energy loss can lie far higher. Over 8 eV ε₁ often grazes zero, so the plasmon can be many eV wide, and another zero could have counted. Its energy hasn't been tested against measurement."], "caution": "The crystal's structure or ground state is in some doubt; see the notes after the results.", "structure": {"cell": {"a": 5.054, "c": 5.012}, "sites": [["Nb", "4j", 0.2522, 0, 0], ["V", "2f", 0.5, 0.5, 0.25], ["Ir", "2c", 0, 0.5, 0]], "relaxed_in": "r²SCAN", "starting_structure": "a calculated one from the Open Quantum Materials Database"}, "values": {"unscreened_plasma_energy_of_free_electrons_eV": 3.54, "least_unscreened_plasma_energy_over_polarisations_eV": 2.89, "polarisation_of_plasmon_and_onset": "across c", "lowest_plasmon_eV": 16.29, "interband_onset_eV": null, "reflectance_percent": {"450 nm": 63, "550 nm": 66, "633 nm": 65, "650 nm": 66}, "permittivity_at_633_nm": {"ε1": -4.7, "ε2": 38}, "interband_ε2": {"0.5 eV": 89, "0.75 eV": 84, "1 eV": 61, "1.25 eV": 52, "1.5 eV": 46, "2 eV": 37, "3 eV": 20, "5 eV": 13}, "plasmonic_quality_−ε1/ε2_at_633_nm": 0.12, "colour_CIELAB": {"L*": 85, "a*": -1, "b*": 2, "C*": 2}, "sunlight_absorbed_by_an_opaque_piece_percent": 34, "daylight_through_a_10_nm_film_percent": 12, "width_of_hyperbolic_range_eV": 0.0, "absorption_of_a_small_sphere_in_water_um2_per_um3": {"400 to 700 nm": 9.5, "700 to 1350 nm": 2.8}, "mean_interband_ε2_from_800_to_2500_nm": 65}, "ground_state": {"method": "r²SCAN", "program": "dft", "energy_above_hull_meV_per_atom": 76, "magnetic_order": "antiferromagnetic", "kind_of_order_is_decided_in_this_method": false}, "notes_on_the_results": {"notes": ["The free electrons' plasma energy is 3.54 eV (3.8 across c and 2.9 along c). The plasmon is given for light polarised across c, where the crystal conducts best. That polarisation's ε₁ first rises through zero at 0.59 eV, but with an ε₂ of 96 that is too damped to count as a plasmon. The lowest zero that is sharp, or has little loss, is the plasmon at 16.29 eV.", "For light polarised across c, the ε₂ of the transitions between bands is already over 1 at 0.3 eV, the lowest energy that is looked at, so no onset is given. A clear window, in which it stays under 1 just above the plasmon, is looked for only where the plasmon lies under 5 eV.", "At 633 nm, depending on the polarisation, it reflects 66% across c and 64% along c, a contrast of 3 points by the unrounded values.", "The absorption of a small sphere of it in water has no strong, clear peak between 0.5 and 5 eV, but rises to 42 μm² per μm³ by 5 eV. The sphere's plasmon needs ε₁ near −3.5 and a small ε₂.", "From 0.74 eV to 1.13 eV, ε₁ is negative for one polarisation and positive for another, and that is the widest of several such stretches. But to count as hyperbolic it has to be larger in size than ε₂ in both, and no such range is 0.05 eV wide. Within that stretch it comes nearest at 1.02 eV, where ε is −6.4 + 60i across c and 6.6 + 61i along c.", "The remaining notes are on the crystal's structure and ground state.", "The magnetic order is undecided, since the lowest states are too close to rank with confidence. Only some starts reach its moments, and DFT often gives such a metal moments that the real one lacks, so this one's may not be real."]}, "run_times": {"this_property": ["r²SCAN single point with independent-particle optics (8 atoms, 686 k-points, 137 bands, k·p interpolation between the k-points, spin-polarised): 8.2 min on 4 vCPUs (Intel Xeon)."]}}